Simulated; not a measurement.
{"formula": "Y3ZnAl3Ge2", "space_group": "P-62m", "property": "relaxed structure and formation energy", "method": {"name": "r²SCAN", "program": "dft", "known_error": "On alloys and other crystals with few anions or none in our tests, it missed measured formation enthalpies by 0.05 eV per atom and volumes by 1.5% on average. Its competing phases and elements may have used one too. Put on one zero, their energies agreed within 0.13 meV per atom in nine of ten, but about one magnetic run in fifty ended in another state."}, "notes": ["A learned potential took the relaxation's first steps, and DFT finished it. No distortion of lower symmetry was looked for, except any that an order of spins or orbitals brings, so the crystal may be unstable against one.", "The hull is built from a list of measured and predicted phases of these elements, in the same method. Most of those were relaxed by a learned potential and then loosely by DFT, which in a few left the potential's cell as it was.", "In our tests the cohesive energies of 22 transition metals missed by 0.4 eV per atom on average, and a compound carries its elements' errors in proportion.", "The states at the Fermi level are averaged over about 0.1 eV.", "Our list of phases has no other structure of this formula, so none was compared."], "values": {"formation_energy_eV_per_atom": -0.687, "energy_above_hull_meV_per_atom": 7, "cohesive_energy_eV_per_atom": 4.28, "band_gap_eV": 0.0, "states_at_fermi_level_per_eV_per_atom": 0.34, "unenhanced_sommerfeld_coefficient_mJ_per_K2_per_mol_of_atoms": 0.81, "density_g_per_cm3": 5.16, "volume_Å3_per_atom": 19.98, "magnetic_order": "none", "dimensions_of_bonding": 3, "is_polar": false, "nearest_neighbours_Å": {"Zn–Al": 2.67, "Al–Ge": 2.75, "Y–Zn": 2.83}, "neighbours": {"Y": "1 Zn at 2.83 Å, 4 Ge at 3.00 Å and 6 Al (4 at 3.23 and 2 at 3.29 Å)", "Zn": "6 Al at 2.67 Å and 3 Y at 2.83 Å", "Al": "2 Zn at 2.67 Å, 2 Ge at 2.75 Å, 2 Al at 2.91 Å and 6 Y (4 at 3.23 and 2 at 3.29 Å)", "Ge": "3 Al at 2.75 Å and 6 Y at 3.00 Å"}, "shortest_distances_of_other_pairs_Å": {"Y–Y": 3.73}, "lowest_mixture_of_other_formulas": [{"formula": "YAl2", "space_group": "Fd-3m", "share_of_atoms": 0.333, "formation_energy_eV_per_atom": -0.581, "structure_is_from": "the Materials Project"}, {"formula": "YAlGe", "space_group": "Cmcm", "share_of_atoms": 0.333, "formation_energy_eV_per_atom": -0.724, "structure_is_from": "the Materials Project"}, {"formula": "YZnGe", "space_group": "P6_3/mmc", "share_of_atoms": 0.333, "formation_energy_eV_per_atom": -0.776, "structure_is_from": "the Materials Project"}], "energy_above_that_mixture_meV_per_atom": 7}, "structure": {"cell": {"a": 7.063, "c": 4.161}, "sites": [["Y", "3f", 0.4013, 0, 0], ["Zn", "1a", 0, 0, 0], ["Al", "3g", 0.762, 0, 0.5], ["Ge", "2d", "1/3", "2/3", 0.5]], "relaxed_in": "r²SCAN", "before_relaxation": {"source": "a calculated one from the Alexandria database", "space_group": "P-62m", "cell": {"a": 7.107, "c": 4.171}, "sites": [["Y", "3f", 0.4, 0, 0], ["Zn", "1a", 0, 0, 0], ["Al", "3g", 0.7595, 0, 0.5], ["Ge", "2d", "1/3", "2/3", 0.5]]}}, "notes_on_the_results": {"notes": ["The formation energy is relative to hcp Y (ferromagnetic in r²SCAN, unlike the real metal; the moments lower it by about 40 meV per atom), hcp Zn, fcc Al and diamond Ge.", "No lower state came from starting with parallel or opposed spins."]}, "run_times": {"relaxation_and_ground_state": ["The learned potential PET-MAD, first guess at the structure, which DFT may not use (9 atoms): 18 s on 4 vCPUs (AMD EPYC).", "r²SCAN single point, 11 runs: from 9 s (9 atoms, 250 k-points, light settings) to 29 s (18 atoms, 5×5×5 k-mesh, spin-polarised, light settings) on 4 vCPUs (AMD EPYC), summing to 3.4 min.", "r²SCAN single point, 3 runs (18 atoms, spin-polarised, light settings): from 18 s to 26 s (both of those: 180 k-points) on 16 vCPUs (AMD EPYC), summing to 66 s.", "r²SCAN relaxation (9 atoms, 243 k-points, 5 steps): 18 s on 4 vCPUs (AMD EPYC).", "r²SCAN single point with band energies (9 atoms, 360 k-points, bands at 134 k-points): 14 s on 16 vCPUs (AMD EPYC).", "Together these used 37 vCPU-minutes."]}}